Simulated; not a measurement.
{"formula": "Na3BP2", "space_group": "P2_1/c", "property": "point defect", "of": {"defect": "Si on B's site"}, "method": {"name": "HSE06 supercell at one k-point, with the atoms held where r²SCAN left them after a search in PBEsol, and corrected for its size", "program": "VASP 6.6.1, with our DFT code for the band gap and the permittivities, and pydefect 0.10.1 for the correction"}, "notes": ["Charges from +1 to −3 were calculated, in a supercell of 72 atoms whose images lie 11.6 Å apart. There, at one mean-value k-point, away from Γ, VASP relaxed 17 defect structures with PBEsol, and then, with r²SCAN, the best at each charge that the defect held. A relaxation stops, often at its first step in the second functional, once it is predicted to gain under 4 meV more in the first or 8 meV in the second, and that gain is counted. One that runs out of steps may have up to 50 meV left. The size correction (after Kumagai and Oba) uses a static permittivity of 7.0 to 12.3 by axis.", "Only the nearest neighbours are listed, so longer bonds may be left out.", "The remaining notes are on the crystal's structure and ground state.", "The gap in r²SCAN is typically 20 to 30% too narrow, by our tests."], "caution": "Some of these results are doubtful; see the notes after them.", "values": {"host_band_gap_eV": 2.61, "stable_charges": [1, 0, -1], "transition_levels": [{"charges": "+1/0", "above_valence_band_eV": 0.97, "below_conduction_band_eV": 1.64}, {"charges": "0/-1", "above_valence_band_eV": 1.47, "below_conduction_band_eV": 1.14}]}, "structure": {"cell": {"a": 6.97, "b": 9.227, "c": 9.112, "beta": 110.91}, "sites": [["Na", "4e", 0.2226, 0.0258, 0.3898], ["Na", "4e", 0.2417, 0.0676, 0.9761], ["Na", "4e", 0.2628, 0.7144, 0.1823], ["B", "4e", 0.226, 0.1715, 0.6821], ["P", "4e", 0.002, 0.7241, 0.3644], ["P", "4e", 0.4475, 0.0605, 0.732]], "relaxed_in": "r²SCAN", "starting_structure": "a measured one from the Crystallography Open Database"}, "ground_state": {"method": "r²SCAN", "program": "our DFT code", "energy_above_hull_meV_per_atom": 6, "magnetic_order": "none"}, "notes_on_the_results": {"notes": ["VASP then ran HSE06 on four of the defect's structures and on the perfect cell, with the atoms held. Those are the states that were stable in r²SCAN or might become so, and the hybrid hasn't tested any other charge. The valence-band top is the perfect cell's highest level, moved by r²SCAN's step from its k-point to the true top, and the gap of 2.6 eV is HSE06's by our DFT code.", "As the Fermi level rises through the gap, the defect's charge goes from +1 to 0, then −1. (+1/0) lies 0.97 eV above the valence-band top and 1.64 eV below the conduction-band bottom. (0/−1) lies 1.47 eV above the valence-band top and 1.14 eV below the conduction-band bottom.", "Counting from the valence-band top, the study from r²SCAN's energies, in the same gap, has (+1/0) at 0.92 eV; (0/−1) at 1.53 eV.", "At a charge of +1, it has 2 P at 2.02 Å, where B had 2 P at 1.77 Å. At a charge of 0, with one unpaired electron and 87% of the atoms' spin on one Si and two P, it has 2 P at 2.11 Å, where B had 2 P at 1.77 Å, and lies 0.5 Å off the site. At a charge of −1, it has 2 P at 2.17 Å, where B had 2 P at 1.77 Å, and lies 0.7 Å off the site.", "HSE06 often makes so wide a gap too narrow, by a few tenths of an eV or, in the widest, by over 2 eV, so levels may lie further from one edge or both than is given, and one just inside the true gap may be missed.", "The remaining notes are on the crystal's structure and ground state.", "An estimate puts this formula's other structure higher. It rests on a stored DFT result in our DFT code's r²SCAN+rVV10, shifted by a fit to the scale of our DFT code's r²SCAN. Only the shift depends on a structure that a learned potential relaxed."], "on_the_method": {"known_error": "Twenty donors' levels were 0.13 eV from measured ones on average, but the eight deeper than 0.1 eV were 0.3 off and the worst 1.2."}}, "run_times": {"this_property": ["Our DFT code, r²SCAN single point (24 atoms, 20 k-points): 23 s on 4 vCPUs (AMD EPYC 7R43).", "Our DFT code, HSE06 single point with band energies (24 atoms, 20 k-points, bands at 4 k-points): 3.0 min on 32 vCPUs (Intel Xeon).", "Our DFT code, r²SCAN single point with band energies (24 atoms, 40 k-points, bands at 4 k-points): 9 s on 16 vCPUs (AMD EPYC).", "Our DFT code, r²SCAN DFPT Γ-point phonons, permittivity and Born charges with their ground state (24 atoms, 24 k-points, further k-points of its own for the field's response): 60 s on 16 vCPUs (AMD EPYC).", "pydefect, finite-size charge corrections, 21 runs: 2 to 3 s each on 4 vCPUs, summing to 45 s.", "Its runs, timed or not, include those on the perfect crystal, and the semilocal search for the defect's structures."]}}